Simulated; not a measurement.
{"formula": "Ca3Fe2(SeO3)6", "space_group": "R-3c", "property": "refractive index and optical absorption", "method": {"name": "r²SCAN+U by independent particles, moved to HSE06's gap, without excitons, local fields, phonons or spin–orbit coupling", "program": "dft", "known_error": "We have no test on magnets, and in our tests on 54 other crystals with direct gaps over 1.2 eV, it missed the refractive index measured below the gap by 3% on average."}, "notes": ["In a magnet one shift for all transitions is crude, and those within an ion's own shell, which colour many such crystals, are missing.", "The onsets share the error of HSE06's gap. In our tests on 44 magnetic insulators of 3d metals, HSE06 missed the measured gap, mostly an edge of absorption, by 0.7 eV on average, and was usually too wide.", "Coordinates of k are in the reciprocal axes of the conventional cell.", "The remaining notes are on the crystal's structure and ground state.", "In our tests on oxides, the gap in r²SCAN with a U missed measured ones by 0.5 eV on average, and was about as often too wide as too narrow.", "r²SCAN+U can choose the wrong magnetic order, or give one to a crystal that really has none."], "structure": {"cell": {"a": 8.537, "c": 39.223}, "sites": [["Ca", "18e", 0.4104, 0, 0.25], ["Fe", "6a", 0, 0, 0.25], ["Fe", "6b", 0, 0, 0], ["Se", "36f", 0.0106, 0.2967, 0.803], ["O", "36f", 0.0612, 0.2295, 0.3913], ["O", "36f", 0.0624, 0.2102, 0.0313], ["O", "36f", 0.0968, 0.221, 0.2192]], "relaxed_in": "r²SCAN+U (U = 2.5 eV on Fe)", "starting_structure": "a calculated one from the Materials Project"}, "values": {"refractive_index_at_long_wavelengths": 1.9, "electronic_permittivity": 3.62, "refractive_index_at_589_nm": 1.96, "refractive_index_at_589_nm_by_polarisation": {"across c": 2.0, "along c": 1.87}, "birefringence_at_long_wavelengths": 0.121, "birefringence_at_589_nm": 0.132, "abbe_number": 22, "onset_of_direct_absorption_at_1_per_μm_eV": 3.4, "onset_above_band_gap_eV": 0.0, "onset_of_direct_absorption_at_10_per_μm_eV": 4.28, "direct_absorption_at_589_nm_per_μm": 0, "efficiency_of_an_ideal_solar_cell_0.5_μm_thick_by_direct_absorption_percent": 1.6}, "ground_state": {"method": "r²SCAN+U", "program": "dft", "energy_above_hull_meV_per_atom": 0, "magnetic_order": "ferrimagnetic"}, "notes_on_the_results": {"notes": ["Every transition is moved up by 0.91 eV, which makes the least direct gap 3.40 eV, as in HSE06. That is also its band gap.", "The transition across r²SCAN+U's least direct gap, at a point near k = (0.22, 0.33, 0.56), is weak: its Kane energy 2|p|²/m is 0.10 eV, as a mean over polarisations (0.14 across c and 0.01 along c). Several states lie at each end, and the Kane energy is summed over those at one end. The first transition at that point whose mean Kane energy is 1 eV or more lies 2.13 eV higher.", "Some polarisation reaches 1 per μm at 3.40 eV, and at 3.54 eV all of them do, a spread of 0.14 eV. By axis, it is first reached at 3.40 eV across c and 3.51 eV along c. In between, the strongest absorption falls back to 1.2 per μm, at 3.51 eV.", "Up to 10 eV, the mean ε₂, smoothed, has peaks of 0.75 at 3.7 eV and 4.0 at 6.8 eV.", "The remaining notes are on the crystal's structure and ground state.", "Its opposed Fe moments are equal, as in an antiferromagnet, and it counts as ferrimagnetic only because no symmetry relates their sites."]}, "run_times": {"this_property": ["HSE06 single point with band energies (58 atoms, 2×2×2 k-mesh, bands at 2 k-points, spin-polarised): 1.7 min on 32 vCPUs (AMD EPYC).", "r²SCAN+U single point with independent-particle optics, 2 runs (58 atoms, 64 k-points, spin-polarised): 2.2 min (1 k-point for the optics, 132 empty bands) and 1.9 h (225 empty bands) on 16 vCPUs (AMD EPYC).", "Together these used 31 vCPU-hours."]}}